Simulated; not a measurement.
{"formula": "Ba2SrBi2", "space_group": "Cmc2_1", "property": "refractive index and optical absorption", "method": {"name": "r²SCAN with spin–orbit coupling, by independent particles, with the shift that would give HSE06's gap without the coupling, and without excitons, local fields or phonons", "program": "dft", "known_error": "In our tests it missed 15 measured gaps of compounds of Tl, Pb or Bi by 0.4 eV on average, mostly too low, and eight refractive indices were 4% too high."}, "notes": ["Each transition is smeared by 0.1 eV, which limits how well an onset is placed.", "The remaining notes are on the crystal's structure and ground state.", "Without spin–orbit coupling, the gap in r²SCAN+rVV10 of a compound of Pb, Bi or Po can be far wider than the real one, as it is in PbTe and Bi₂Te₃.", "With spin–orbit coupling a gap in r²SCAN+rVV10 is usually too narrow, so it needn't be nearer the real one than the gap without."], "structure": {"cell": {"a": 5.279, "b": 19.91, "c": 8.606}, "sites": [["Ba", "4a", 0, 0.0363, 0], ["Ba", "4a", 0, 0.2001, 0.3322], ["Sr", "4a", 0, 0.4014, 0.1591], ["Bi", "4a", 0, 0.1819, 0.7616], ["Bi", "4a", 0, 0.4365, 0.7822]], "relaxed_in": "r²SCAN+rVV10", "starting_structure": "a calculated one from the Alexandria database"}, "values": {"refractive_index_at_long_wavelengths": 3.03, "electronic_permittivity": 9.18, "refractive_index_at_589_nm": 3.76, "refractive_index_at_589_nm_by_polarisation": {"along a": 3.54, "along b": 3.98, "along c": 3.74}, "birefringence_at_long_wavelengths": 0.018, "birefringence_at_589_nm": 0.444, "abbe_number": null, "onset_of_direct_absorption_at_1_per_μm_eV": 1.09, "onset_above_band_gap_eV": 0.16, "onset_of_direct_absorption_at_10_per_μm_eV": 1.77, "direct_absorption_at_589_nm_per_μm": 25, "efficiency_of_an_ideal_solar_cell_0.5_μm_thick_by_direct_absorption_percent": 26.1}, "ground_state": {"method": "r²SCAN+rVV10", "program": "dft", "energy_above_hull_meV_per_atom": 34, "magnetic_order": "none"}, "notes_on_the_results": {"notes": ["Every transition is moved up by 0.20 eV, which without the coupling would make the least direct gap 1.33 eV, as in HSE06. The coupling narrows r²SCAN's least direct gap by 0.33 eV, to 0.80 eV, which the shift makes 1.00 eV. It narrows r²SCAN's band gap by 0.33 eV, and the same change turns the 1.26 eV in HSE06 into 0.93 eV.", "Some polarisation reaches 1 per μm at 1.00 eV, and at 1.29 eV all of them do, a spread of 0.29 eV. By axis, it is first reached at 1.00 eV along a, 1.29 eV along b and 1.20 eV along c.", "Up to 8 eV, the mean ε₂, smoothed, has a peak of 11 at 2.4 eV.", "Light of 589 nm lies above the direct gap, so the index there is the real part of a complex one, which we haven't tested and which can change fast with the wavelength. The mean index doesn't rise from 656 nm to 486, where it is 3.86 and 3.14, so it has no Abbe number.", "Sunlight (AM1.5G) offers 51.8 mA/cm² above the band gap of 0.93 eV, of which a film 500 nm thick on a mirror, with no reflection at its front, absorbs 44.3 by direct transitions. With only the radiative loss of a perfect absorber with that gap, a film's efficiency would be 26.1%.", "Without the coupling, by the same functional and shift, absorption would reach 1 per μm at 1.40 eV, which is 0.14 eV above its band gap of 1.26 eV; the spread between polarisations would be 0.27 eV; at 589 nm the absorption would be 10 per μm and the index 4.00; a film's efficiency would be 28.9%."]}, "run_times": {"this_property": ["r²SCAN single point, 2 runs (10 atoms): 18 s (24 k-points) and 30 s (120 k-points) on 4 vCPUs (AMD EPYC).", "r²SCAN single point with band energies (10 atoms, 24 k-points, bands at 49 k-points): 18 s on 16 vCPUs (AMD EPYC).", "r²SCAN single point with band energies (10 atoms, 24 k-points, bands at 8 k-points): 13 s on 4 vCPUs (AMD EPYC).", "HSE06 single point with band energies (10 atoms, 40 k-points, bands at 2 k-points): 33 s on 32 vCPUs (AMD EPYC).", "r²SCAN+SOC single point with band energies (10 atoms, 24 k-points, with a search for the band edges over many further k-points): 35 s on 16 vCPUs (AMD EPYC).", "r²SCAN+SOC single point with independent-particle optics (10 atoms, 144 k-points, 1,152-point k-mesh for the optics, 210 empty bands): 35 min on 32 vCPUs (AMD EPYC).", "r²SCAN single point with independent-particle optics (10 atoms, 144 k-points, 1,152-point k-mesh for the optics, 105 empty bands): 4.9 min on 16 vCPUs (AMD EPYC).", "r²SCAN single point with independent-particle optics (10 atoms, 48 k-points, 105 empty bands): 13 min on 4 vCPUs (AMD EPYC).", "Together these used 21 vCPU-hours."]}}